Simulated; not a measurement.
{"formula": "TiVO3", "space_group": "R3c", "property": "piezoelectric response", "method": {"name": "r²SCAN+U (U = 1.4 eV on Ti and 1 eV on V), from the Berry phases and stresses of strained cells, the Born charges and the vibrations at Γ, at 0 K, with those charges from Berry phases, and with the electronic permittivity in HSE06, in its magnetic order", "program": "dft", "known_error": "In our tests of r²SCAN on three crystals like wurtzite, d₃₃ was 2 to 20% from the measured one, and a soft crystal's coefficients, or those whose electrons' and atoms' parts largely cancel, can be much further off; none of those tests was on a magnet."}, "notes": ["Perturbation theory here doesn't take r²SCAN with spin, so the electronic permittivity, on which k² and g rest in part, is HSE06's. In our tests HSE06's electronic permittivity was 5% below the measured one in MnO, and 7 to 25% below PBEsol+U's in four oxides.", "The coefficients are the independent ones of one domain, in Voigt's notation, with x along a and y in the plane of a and b. e is for a held strain, and d for a free crystal.", "The remaining notes are on the crystal's structure and ground state.", "In our tests on oxides, the gap in r²SCAN with a U missed measured ones by 0.5 eV on average, and was about as often too wide as too narrow.", "r²SCAN+U can choose the wrong magnetic order, or give one to a crystal that really has none."], "caution": "The crystal's structure or ground state is in some doubt; see the notes after the results.", "structure": {"cell": {"a": 5.079, "c": 13.973}, "sites": [["Ti", "6a", 0, 0, 0], ["V", "6a", 0, 0, 0.2003], ["O", "18b", 0.0122, 0.3689, 0.2685]], "relaxed_in": "r²SCAN+U (U = 1.4 eV on Ti and 1 eV on V)", "starting_structure": "a calculated one from the Materials Project"}, "values": {"largest_longitudinal_e_C_per_m2": 3.17, "largest_longitudinal_d_pC_per_N": 13.4, "largest_shear_d_pC_per_N": 26.8, "size_of_hydrostatic_d_pC_per_N": 9.0, "largest_longitudinal_g_mV_m_per_N": 41.8, "largest_thickness_coupling_k2_percent": 10.5, "largest_shear_thickness_coupling_k2_percent": 18.1, "largest_clamped_film_e31f_C_per_m2": 1.84, "largest_harvesting_figure_GPa": 10.9, "e_C_per_m2": {"e15": -2.31, "e22": -0.6, "e31": -1.57, "e33": -2.11}, "d_pC_per_N": {"d15": -26.1, "d22": -3.0, "d31": -1.7, "d33": -5.6}, "elastic_constants_GPa": {"C11": 305, "C12": 138, "C13": 146, "C33": 290, "C44": 87.5, "C14": -4.0}}, "ground_state": {"method": "r²SCAN+U", "program": "dft", "energy_above_hull_meV_per_atom": 16, "magnetic_order": "antiferromagnetic"}, "notes_on_the_results": {"notes": ["The longitudinal e is largest in size along (x, y, z) = (0.00, 0.75, 0.66), at −3.17 C/m². Of that, +0.17 comes from the electrons with the atoms held, and −3.34 from the atoms' shifts.", "A plate's most nearly longitudinal thickness vibration has a coupling k² of up to 10.5%, with the plate's normal along (x, y, z) = (0.00, 0.73, 0.68). Along it, the static permittivity with the cell held is 30.8, and the stiffness against stretching is 314 GPa. A shear thickness vibration's k² is up to 18.1%, with the normal along a. Its motion is along (x, y, z) = (0.00, −0.34, 0.94), with an e of 2.38 C/m² in size and a stiffness at zero field of 89.6 GPa. The static permittivity along that normal is 32.2.", "In a film that its substrate holds in the plane, the transverse coefficient e₃₁,f, which is the charge on its faces for a stretch in the plane, is up to 1.84 C/m² in size, with the film's normal along (x, y, z) = (0.82, 0.00, 0.58). With that normal, e₃₁,f is +1.84 C/m² for a stretch along (x, y, z) = (−0.57, −0.18, 0.80), against +0.33 for one across that. Of the +1.84, −0.44 comes from the electrons with the atoms held, and +2.28 from the atoms' shifts, to which the vibration at 214 cm⁻¹ (56% Ti and 35% V, by kinetic energy) gives +1.43. The harvesting figure e₃₁,f²/ε is up to 10.9 GPa, with the normal along (x, y, z) = (0.81, 0.00, 0.59), where the film's relative permittivity is 34.9.", "In size, the largest longitudinal d is 13.4 pC/N, along (x, y, z) = (0.00, 0.80, 0.59). The largest voltage coefficient g of a plate with electrodes on its faces, which is d over the free crystal's permittivity, both along its normal, is 41.8 mV m/N, along (x, y, z) = (0.00, 0.77, 0.64). The largest shear coefficient of any cut is 26.8 pC/N in size, with the field along a, and the shear in a plane that contains the field. The hydrostatic coefficient, which is the polarisation that an equal pressure on all sides gives, is 9.0 pC/N in size. For a field along the polar axis, in whichever sense gives the larger result, the least of the three principal strain coefficients is 1.7 pC/N, so the crystal swells in every direction.", "For comparison, the crystal was relaxed again and calculated wholly in PBEsol, with a U of 2.4 eV on V. Its volume there is 1.7% smaller. That gives a largest longitudinal e of 3.15 C/m² and d of 13.7 pC/N. That relaxation, and any run in PBEsol with phonons or Berry phases, count in this record's times, but not in its values.", "The remaining notes are on the crystal's structure and ground state.", "The crystal lies 16 meV per atom above another structure of this formula, one from the Materials Project in space group R-3."]}, "run_times": {"this_property": ["r²SCAN+U finite-difference Γ-point phonons with their ground state (10 atoms, 6×6×6 k-mesh, spin-polarised): 9.2 min on 16 vCPUs (AMD EPYC).", "r²SCAN+U single point with Berry-phase polarisation, 15 runs (10 atoms, spin-polarised): from 42 s to 92 s (both of those: 8×8×8 k-mesh) on 16 vCPUs (AMD EPYC), summing to 19 min.", "r²SCAN+U single point with Berry-phase polarisation (10 atoms, 7×7×7 k-mesh, spin-polarised): 72 s on 4 vCPUs (AMD EPYC).", "HSE06 single point (10 atoms, 108 k-points, spin-polarised): 40 s on 16 vCPUs (AMD EPYC).", "HSE06 DFPT permittivity and Born charges with their ground state (10 atoms, 108 k-points, 144-point k-mesh for the field's response in a reduced basis, 864-point k-mesh for the sum of the electric susceptibility, 3×3×3 k-mesh for the exact exchange in that response, spin-polarised): 26 min on 32 vCPUs (AMD EPYC).", "PBEsol+U single point, 6 runs (10 atoms, spin-polarised): from 7 s (4×4×4 k-mesh, light settings) to 33 s (8×8×8 k-mesh) on 4 vCPUs (AMD EPYC), summing to 88 s.", "PBEsol+U search for the lowest filling of the orbitals, 2 runs (10 atoms, 3×3×3 k-mesh, spin-polarised, light settings): 3 to 5 s each on 4 vCPUs (AMD EPYC).", "PBEsol+U relaxation (10 atoms, 6×6×6 k-mesh, spin-polarised, 6 steps): 11 s on 16 vCPUs (AMD EPYC).", "PBEsol+U single point with band energies (10 atoms, 432 k-points, bands at 248 k-points, spin-polarised): 24 s on 16 vCPUs (AMD EPYC).", "PBEsol+U single point with band energies, 2 runs (10 atoms, 432 k-points, spin-polarised): 25 s (bands at 70 k-points) and 26 s (bands at 37 k-points) on 4 vCPUs (AMD EPYC).", "PBEsol+U DFPT Γ-point phonons, permittivity and Born charges with their ground state (10 atoms, 6×6×6 k-mesh, 6×6×6 k-mesh for the field's response in a reduced basis, 800-point k-mesh for the sum of the electric susceptibility, spin-polarised): 8.0 min on 16 vCPUs (AMD EPYC).", "PBEsol+U single point with Berry-phase polarisation, 5 runs (10 atoms, 9×9×9 k-mesh, spin-polarised): 33 s to 1.9 min each on 16 vCPUs (AMD EPYC), summing to 7.5 min.", "Together these used 26 vCPU-hours."]}}